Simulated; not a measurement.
{"series": "A molecule parts over two of the surface's atoms (the proton's relay: none; the surface: bare β-Si₃N₄(10-10); the atoms to which its halves are drawn: Si and N)", "what_changes": "the etchant", "about": "These values are gathered from the members' own records, and the series may have further members that aren't given here. A pair of members is compared in the methods that have both. The methods disagree on it if two put it in opposite orders, each by more than any stated margin, and it's otherwise too close to tell if one is within that margin. Signs are counted likewise. A percentage is null where the mean size is within the margin. Agreement between methods doesn't show that they're right.", "quantities": [{"quantity": "the barrier from the lowest earlier minimum on the surface to the saddle, in eV", "methods_and_checks": ["Plane-wave PAW DFT on slabs in VASP 6.6.1, with no zero-point terms. A learned potential proposed the structures, r²SCAN+rVV10 converged them, and any other method is a single point on those. This sort of step hasn't been checked against measurements. Where 17 saddles from the same search were set against experiments, mostly for small molecules on silicon and metals, r²SCAN+rVV10's energy from the gas was off by 0.38 eV on average (70% of their mean size), and too low in 16. These checks, and any counts of repeated searches, are from calculations in our DFT code, another code. The quickest 26 of 28 steps that were searched afresh in both codes had the same sort of outcome, though in one a search found only a part of the path. Their r²SCAN+rVV10 barriers and other energies differed by a mean 0.018 eV (under 2%), and by at most 0.05 eV but for two reaction energies (0.13 and 0.28 eV), whose searches probably found different products. The other 2 weren't compared. RPBE has no dispersion term, so can put a state that dispersion binds, as it does a large adsorbed molecule, far too high. The methods' agreement is therefore also counted without it."], "members": [{"member": "HBr", "note": "Its own record lists a doubt. Its path leads to Br (on 1 Si) + H (on 1 N), in a form 2.17 eV above the lowest product found in r²SCAN+rVV10. The barrier to that one wasn't calculated.", "r²SCAN+rVV10": 0.26, "HSE06-D3(BJ)": 0.28, "rev-vdW-DF2": 0.24, "RPBE": 0.24}, {"member": "HCl", "note": "Its own record lists a doubt.", "r²SCAN+rVV10": 0.12, "HSE06-D3(BJ)": 0.14, "rev-vdW-DF2": 0.09, "RPBE": 0.11}, {"member": "HF", "note": "Its own record lists a doubt. Its path leads to F (on 1 Si) + H (on 1 N), with the surface's N47–Si83 parted, in a form 2.05 eV above the lowest product found in r²SCAN+rVV10. The barrier to that one wasn't calculated.", "r²SCAN+rVV10": 0.07, "HSE06-D3(BJ)": 0.09, "rev-vdW-DF2": 0.07, "RPBE": 0.1}], "agreement": {"margin": 0.03, "all methods but RPBE": {"on_each_member's_sign": {"agree": 3, "disagree": 0}, "on_each_pair's_order": {"agree": 2, "disagree": 0, "too_close_to_tell": 1}}, "all methods": {"on_each_member's_sign": {"agree": 3, "disagree": 0}, "on_each_pair's_order": {"agree": 2, "disagree": 0, "too_close_to_tell": 1}}, "HSE06-D3(BJ) against r²SCAN+rVV10": {"on_each_member's_sign": {"agree": 3, "disagree": 0}, "on_each_pair's_order": {"agree": 3, "disagree": 0}, "mean_difference": 0.02, "mean_absolute_difference_as_percent_of_the_mean_size": 13.3, "mean_absolute_difference_in_changes_between_members_as_percent_of_their_mean_size": 0.0}, "rev-vdW-DF2 against r²SCAN+rVV10": {"on_each_member's_sign": {"agree": 3, "disagree": 0}, "on_each_pair's_order": {"agree": 2, "disagree": 0, "too_close_to_tell": 1}, "mean_difference": -0.0167, "mean_absolute_difference_as_percent_of_the_mean_size": 11.1, "mean_absolute_difference_in_changes_between_members_as_percent_of_their_mean_size": 15.8}, "RPBE against r²SCAN+rVV10": {"on_each_member's_sign": {"agree": 3, "disagree": 0}, "on_each_pair's_order": {"agree": 2, "disagree": 0, "too_close_to_tell": 1}, "mean_difference": 0.0, "mean_absolute_difference_as_percent_of_the_mean_size": 13.3, "mean_absolute_difference_in_changes_between_members_as_percent_of_their_mean_size": 26.3}}}, {"quantity": "the largest rise on the whole way from the reactants to the products, any desorption included, in eV", "methods_and_checks": ["Plane-wave PAW DFT on slabs in VASP 6.6.1, with no zero-point terms. A learned potential proposed the structures, r²SCAN+rVV10 converged them, and any other method is a single point on those. This sort of step hasn't been checked against measurements. Where 17 saddles from the same search were set against experiments, mostly for small molecules on silicon and metals, r²SCAN+rVV10's energy from the gas was off by 0.38 eV on average (70% of their mean size), and too low in 16. These checks, and any counts of repeated searches, are from calculations in our DFT code, another code. The quickest 26 of 28 steps that were searched afresh in both codes had the same sort of outcome, though in one a search found only a part of the path. Their r²SCAN+rVV10 barriers and other energies differed by a mean 0.018 eV (under 2%), and by at most 0.05 eV but for two reaction energies (0.13 and 0.28 eV), whose searches probably found different products. The other 2 weren't compared. RPBE has no dispersion term, so can put a state that dispersion binds, as it does a large adsorbed molecule, far too high. The methods' agreement is therefore also counted without it."], "members": [{"member": "HBr", "note": "Its own record lists a doubt. Its path leads to Br (on 1 Si) + H (on 1 N), in a form 2.17 eV above the lowest product found in r²SCAN+rVV10. The barrier to that one wasn't calculated.", "r²SCAN+rVV10": 0.26, "HSE06-D3(BJ)": 0.28, "rev-vdW-DF2": 0.24, "RPBE": 0.24}, {"member": "HCl", "note": "Its own record lists a doubt.", "r²SCAN+rVV10": 0.12, "HSE06-D3(BJ)": 0.14, "rev-vdW-DF2": 0.09, "RPBE": 0.11}, {"member": "HF", "note": "Its own record lists a doubt. Its path leads to F (on 1 Si) + H (on 1 N), with the surface's N47–Si83 parted, in a form 2.05 eV above the lowest product found in r²SCAN+rVV10. The barrier to that one wasn't calculated.", "r²SCAN+rVV10": 0.07, "HSE06-D3(BJ)": 0.09, "rev-vdW-DF2": 0.07, "RPBE": 0.1}], "agreement": {"margin": 0.03, "all methods but RPBE": {"on_each_member's_sign": {"agree": 3, "disagree": 0}, "on_each_pair's_order": {"agree": 2, "disagree": 0, "too_close_to_tell": 1}}, "all methods": {"on_each_member's_sign": {"agree": 3, "disagree": 0}, "on_each_pair's_order": {"agree": 2, "disagree": 0, "too_close_to_tell": 1}}, "HSE06-D3(BJ) against r²SCAN+rVV10": {"on_each_member's_sign": {"agree": 3, "disagree": 0}, "on_each_pair's_order": {"agree": 3, "disagree": 0}, "mean_difference": 0.02, "mean_absolute_difference_as_percent_of_the_mean_size": 13.3, "mean_absolute_difference_in_changes_between_members_as_percent_of_their_mean_size": 0.0}, "rev-vdW-DF2 against r²SCAN+rVV10": {"on_each_member's_sign": {"agree": 3, "disagree": 0}, "on_each_pair's_order": {"agree": 2, "disagree": 0, "too_close_to_tell": 1}, "mean_difference": -0.0167, "mean_absolute_difference_as_percent_of_the_mean_size": 11.1, "mean_absolute_difference_in_changes_between_members_as_percent_of_their_mean_size": 15.8}, "RPBE against r²SCAN+rVV10": {"on_each_member's_sign": {"agree": 3, "disagree": 0}, "on_each_pair's_order": {"agree": 2, "disagree": 0, "too_close_to_tell": 1}, "mean_difference": 0.0, "mean_absolute_difference_as_percent_of_the_mean_size": 13.3, "mean_absolute_difference_in_changes_between_members_as_percent_of_their_mean_size": 26.3}}}, {"quantity": "the saddle's energy from the gas, in eV", "methods_and_checks": ["Plane-wave PAW DFT on slabs in VASP 6.6.1, with no zero-point terms. A learned potential proposed the structures, r²SCAN+rVV10 converged them, and any other method is a single point on those. This sort of step hasn't been checked against measurements. Where 17 saddles from the same search were set against experiments, mostly for small molecules on silicon and metals, r²SCAN+rVV10's energy from the gas was off by 0.38 eV on average (70% of their mean size), and too low in 16. These checks, and any counts of repeated searches, are from calculations in our DFT code, another code. The quickest 26 of 28 steps that were searched afresh in both codes had the same sort of outcome, though in one a search found only a part of the path. Their r²SCAN+rVV10 barriers and other energies differed by a mean 0.018 eV (under 2%), and by at most 0.05 eV but for two reaction energies (0.13 and 0.28 eV), whose searches probably found different products. The other 2 weren't compared. RPBE has no dispersion term, so can put a state that dispersion binds, as it does a large adsorbed molecule, far too high. The methods' agreement is therefore also counted without it."], "members": [{"member": "HBr", "note": "Its own record lists a doubt. Its path leads to Br (on 1 Si) + H (on 1 N), in a form 2.17 eV above the lowest product found in r²SCAN+rVV10. The barrier to that one wasn't calculated.", "r²SCAN+rVV10": -0.44, "HSE06-D3(BJ)": -0.5, "rev-vdW-DF2": -0.47, "RPBE": -0.07}, {"member": "HCl", "note": "Its own record lists a doubt.", "r²SCAN+rVV10": -0.54, "HSE06-D3(BJ)": -0.55, "rev-vdW-DF2": -0.54, "RPBE": -0.17}, {"member": "HF", "note": "Its own record lists a doubt. Its path leads to F (on 1 Si) + H (on 1 N), with the surface's N47–Si83 parted, in a form 2.05 eV above the lowest product found in r²SCAN+rVV10. The barrier to that one wasn't calculated.", "r²SCAN+rVV10": -0.64, "HSE06-D3(BJ)": -0.54, "rev-vdW-DF2": -0.53, "RPBE": -0.21}], "agreement": {"margin": 0.03, "all methods but RPBE": {"on_each_member's_sign": {"agree": 3, "disagree": 0}, "on_each_pair's_order": {"agree": 2, "disagree": 0, "too_close_to_tell": 1}}, "all methods": {"on_each_member's_sign": {"agree": 3, "disagree": 0}, "on_each_pair's_order": {"agree": 2, "disagree": 0, "too_close_to_tell": 1}}, "HSE06-D3(BJ) against r²SCAN+rVV10": {"on_each_member's_sign": {"agree": 3, "disagree": 0}, "on_each_pair's_order": {"agree": 2, "disagree": 0, "too_close_to_tell": 1}, "mean_difference": 0.01, "mean_absolute_difference_as_percent_of_the_mean_size": 10.5, "mean_absolute_difference_in_changes_between_members_as_percent_of_their_mean_size": 80.0}, "rev-vdW-DF2 against r²SCAN+rVV10": {"on_each_member's_sign": {"agree": 3, "disagree": 0}, "on_each_pair's_order": {"agree": 2, "disagree": 0, "too_close_to_tell": 1}, "mean_difference": 0.0267, "mean_absolute_difference_as_percent_of_the_mean_size": 8.6, "mean_absolute_difference_in_changes_between_members_as_percent_of_their_mean_size": 70.0}, "RPBE against r²SCAN+rVV10": {"on_each_member's_sign": {"agree": 3, "disagree": 0}, "on_each_pair's_order": {"agree": 3, "disagree": 0}, "mean_difference": 0.39, "mean_absolute_difference_as_percent_of_the_mean_size": 72.2, "mean_absolute_difference_in_changes_between_members_as_percent_of_their_mean_size": 30.0}}}, {"quantity": "the adsorption energy, in eV", "methods_and_checks": ["Plane-wave PAW DFT on slabs in VASP 6.6.1, with no zero-point terms. A learned potential proposed the structures, r²SCAN+rVV10 converged them, and any other method is a single point on those. This sort of step hasn't been checked against measurements. Where 17 saddles from the same search were set against experiments, mostly for small molecules on silicon and metals, r²SCAN+rVV10's energy from the gas was off by 0.38 eV on average (70% of their mean size), and too low in 16. These checks, and any counts of repeated searches, are from calculations in our DFT code, another code. The quickest 26 of 28 steps that were searched afresh in both codes had the same sort of outcome, though in one a search found only a part of the path. Their r²SCAN+rVV10 barriers and other energies differed by a mean 0.018 eV (under 2%), and by at most 0.05 eV but for two reaction energies (0.13 and 0.28 eV), whose searches probably found different products. The other 2 weren't compared. RPBE has no dispersion term, so can put a state that dispersion binds, as it does a large adsorbed molecule, far too high. The methods' agreement is therefore also counted without it."], "members": [{"member": "HBr", "note": "Its own record lists a doubt.", "r²SCAN+rVV10": -0.71, "HSE06-D3(BJ)": -0.77, "rev-vdW-DF2": -0.7, "RPBE": -0.31}, {"member": "HCl", "note": "Its own record lists a doubt.", "r²SCAN+rVV10": -0.66, "HSE06-D3(BJ)": -0.69, "rev-vdW-DF2": -0.63, "RPBE": -0.28}, {"member": "HF", "note": "Its own record lists a doubt.", "r²SCAN+rVV10": -0.71, "HSE06-D3(BJ)": -0.63, "rev-vdW-DF2": -0.6, "RPBE": -0.31}], "agreement": {"margin": 0.03, "all methods but RPBE": {"on_each_member's_sign": {"agree": 3, "disagree": 0}, "on_each_pair's_order": {"agree": 1, "disagree": 1, "too_close_to_tell": 1}}, "all methods": {"on_each_member's_sign": {"agree": 3, "disagree": 0}, "on_each_pair's_order": {"agree": 0, "disagree": 1, "too_close_to_tell": 2}}, "HSE06-D3(BJ) against r²SCAN+rVV10": {"on_each_member's_sign": {"agree": 3, "disagree": 0}, "on_each_pair's_order": {"agree": 1, "disagree": 1, "too_close_to_tell": 1}, "mean_difference": -0.00333, "mean_absolute_difference_as_percent_of_the_mean_size": 8.2, "mean_absolute_difference_in_changes_between_members_as_percent_of_their_mean_size": 280.0}, "rev-vdW-DF2 against r²SCAN+rVV10": {"on_each_member's_sign": {"agree": 3, "disagree": 0}, "on_each_pair's_order": {"agree": 1, "disagree": 0, "too_close_to_tell": 2}, "mean_difference": 0.05, "mean_absolute_difference_as_percent_of_the_mean_size": 7.2, "mean_absolute_difference_in_changes_between_members_as_percent_of_their_mean_size": 200.0}, "RPBE against r²SCAN+rVV10": {"on_each_member's_sign": {"agree": 3, "disagree": 0}, "on_each_pair's_order": {"agree": 0, "disagree": 0, "too_close_to_tell": 3}, "mean_difference": 0.393, "mean_absolute_difference_as_percent_of_the_mean_size": 56.7, "mean_absolute_difference_in_changes_between_members_as_percent_of_their_mean_size": 40.0}}}, {"quantity": "the reaction energy, in eV", "methods_and_checks": ["Plane-wave PAW DFT on slabs in VASP 6.6.1, with no zero-point terms. A learned potential proposed the structures, r²SCAN+rVV10 converged them, and any other method is a single point on those. This sort of step hasn't been checked against measurements. Where 17 saddles from the same search were set against experiments, mostly for small molecules on silicon and metals, r²SCAN+rVV10's energy from the gas was off by 0.38 eV on average (70% of their mean size), and too low in 16. These checks, and any counts of repeated searches, are from calculations in our DFT code, another code. The quickest 26 of 28 steps that were searched afresh in both codes had the same sort of outcome, though in one a search found only a part of the path. Their r²SCAN+rVV10 barriers and other energies differed by a mean 0.018 eV (under 2%), and by at most 0.05 eV but for two reaction energies (0.13 and 0.28 eV), whose searches probably found different products. The other 2 weren't compared. RPBE has no dispersion term, so can put a state that dispersion binds, as it does a large adsorbed molecule, far too high. The methods' agreement is therefore also counted without it."], "members": [{"member": "HBr", "note": "Its own record lists a doubt. Its path ends as Br (on 1 Si) + H (on 1 N). It's to the lowest product found, which is at another bond or site than the path. The path's own is -2.07 eV in r²SCAN+rVV10. The lowest product also has N44–Si80 parted, which its energy includes.", "r²SCAN+rVV10": -4.24, "HSE06-D3(BJ)": -4.3, "rev-vdW-DF2": -3.98, "RPBE": -3.6}, {"member": "HCl", "note": "Its own record lists a doubt. Its path ends as Cl (on 1 Si) + H (on 1 N). It's to the lowest product found, which is at another bond or site than the path. The path's own is -4.21 eV in r²SCAN+rVV10. The lowest product also has N44–Si80 parted, which its energy includes.", "r²SCAN+rVV10": -4.29, "HSE06-D3(BJ)": -4.29, "rev-vdW-DF2": -4.01, "RPBE": -3.65}, {"member": "HF", "note": "Its own record lists a doubt. Its path ends as F (on 1 Si) + H (on 1 N), with the surface's N47–Si83 parted. It's to the lowest product found, which is at another bond or site than the path. The path's own is -2.75 eV in r²SCAN+rVV10. The lowest product also has N44–Si80 parted, which its energy includes.", "r²SCAN+rVV10": -4.8, "HSE06-D3(BJ)": -4.68, "rev-vdW-DF2": -4.45, "RPBE": -4.16}], "agreement": {"margin": 0.03, "all methods but RPBE": {"on_each_member's_sign": {"agree": 3, "disagree": 0}, "on_each_pair's_order": {"agree": 2, "disagree": 0, "too_close_to_tell": 1}}, "all methods": {"on_each_member's_sign": {"agree": 3, "disagree": 0}, "on_each_pair's_order": {"agree": 2, "disagree": 0, "too_close_to_tell": 1}}, "HSE06-D3(BJ) against r²SCAN+rVV10": {"on_each_member's_sign": {"agree": 3, "disagree": 0}, "on_each_pair's_order": {"agree": 2, "disagree": 0, "too_close_to_tell": 1}, "mean_difference": 0.02, "mean_absolute_difference_as_percent_of_the_mean_size": 1.4, "mean_absolute_difference_in_changes_between_members_as_percent_of_their_mean_size": 32.1}, "rev-vdW-DF2 against r²SCAN+rVV10": {"on_each_member's_sign": {"agree": 3, "disagree": 0}, "on_each_pair's_order": {"agree": 2, "disagree": 0, "too_close_to_tell": 1}, "mean_difference": 0.297, "mean_absolute_difference_as_percent_of_the_mean_size": 6.7, "mean_absolute_difference_in_changes_between_members_as_percent_of_their_mean_size": 16.1}, "RPBE against r²SCAN+rVV10": {"on_each_member's_sign": {"agree": 3, "disagree": 0}, "on_each_pair's_order": {"agree": 3, "disagree": 0}, "mean_difference": 0.64, "mean_absolute_difference_as_percent_of_the_mean_size": 14.4, "mean_absolute_difference_in_changes_between_members_as_percent_of_their_mean_size": 0.0}}}]}